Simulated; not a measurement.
{"formula": "Li2AgLaBr6", "space_group": "R3", "property": "refractive index and optical absorption", "method": {"name": "r²SCAN+rVV10 by independent particles, moved to HSE06's gap, without excitons, local fields, phonons or spin–orbit coupling", "program": "dft", "known_error": "In our tests on 54 crystals with direct gaps over 1.2 eV, it missed the refractive index measured below the gap by 3% on average, while Abbe numbers were about a quarter too high, and absorption near the edge was often only half the measured."}, "notes": ["r²SCAN+rVV10 misplaces the f levels of La, so the transitions from or to them are unreliable.", "The onsets rest on HSE06's gap, which is too narrow in such halides, and leave out excitons, which lower a real edge and so take back part of that error. In our tests on five, that gap lay from 1.5 eV under the measured edge of absorption to 0.3 above it.", "Coordinates of k are in the reciprocal axes of the conventional cell.", "The remaining notes are on the crystal's structure and ground state.", "r²SCAN+rVV10 puts Cu's and Ag's filled d levels too high, so such a compound's gap is typically 1 to 2 eV too narrow, and can close."], "values": {"refractive_index_at_long_wavelengths": 1.9, "electronic_permittivity": 3.6, "refractive_index_at_589_nm": 1.94, "refractive_index_at_589_nm_by_polarisation": {"across c": 1.95, "along c": 1.93}, "birefringence_at_long_wavelengths": 0.02, "birefringence_at_589_nm": 0.022, "abbe_number": 30, "onset_of_direct_absorption_at_1_per_μm_eV": 4.8, "onset_above_band_gap_eV": 0.24, "onset_of_direct_absorption_at_10_per_μm_eV": 4.93, "direct_absorption_at_589_nm_per_μm": 0, "efficiency_of_an_ideal_solar_cell_0.5_μm_thick_by_direct_absorption_percent": 0.0}, "structure": {"cell": {"a": 7.049, "c": 19.056}, "sites": [["Li", "3a", 0, 0, 0], ["Li", "3a", 0, 0, 0.4969], ["Ag", "3a", 0, 0, 0.2038], ["La", "3a", 0, 0, 0.694], ["Br", "9b", 0.0041, 0.6366, 0.257], ["Br", "9b", 0.0106, 0.3786, 0.7597]], "relaxed_in": "r²SCAN+rVV10", "starting_structure": "a calculated one from the Alexandria database"}, "ground_state": {"method": "r²SCAN+rVV10", "program": "dft", "energy_above_hull_meV_per_atom": 60, "magnetic_order": "none"}, "notes_on_the_results": {"notes": ["Every transition is moved up by 1.15 eV, which makes the least direct gap 4.74 eV, as in HSE06. The band gap in HSE06 is 4.56 eV, and without phonons nothing is absorbed between the two.", "The transition across r²SCAN+rVV10's least direct gap, at a point near k = (0, 0, 0.79), is weak: its Kane energy 2|p|²/m is 0.07 eV, as a mean over polarisations (0.11 across c and 0.00 along c). That is summed over the 3 transitions within about 0.03 eV of the lowest. The first transition at that point whose mean Kane energy is 1 eV or more lies 0.80 eV higher.", "The polarisations' onsets lie close together: their spread, from where one reaches 1 per μm to where all do, is 0.04 eV.", "Up to 12 eV, the mean ε₂, smoothed by 0.1 eV, has 5 peaks, of which the lowest in energy and the most prominent are 0.88 at 5.0 eV, 3.0 at 5.7 eV, 4.1 at 7.4 eV and 5.5 at 8.4 eV.", "Spin–orbit coupling, which is left out, narrows the band gap by 0.07 eV, but hardly changes the least direct one."]}, "run_times": {"this_property": ["HSE06 single point with band energies (10 atoms, 25 k-points, bands at 4 k-points): 24 s on 16 vCPUs (Intel Xeon).", "r²SCAN+rVV10 single point with independent-particle optics (10 atoms, 4×4×4 k-mesh, 101 bands, k·p interpolation between the k-points): 52 s on 4 vCPUs (Intel Xeon).", "r²SCAN+rVV10 single point with independent-particle optics (10 atoms, 4×4×4 k-mesh, 1 k-point for the optics, 37 empty bands): 49 s on 4 vCPUs (Intel Xeon).", "Together these used 13 vCPU-minutes."]}}